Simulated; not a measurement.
{"step": "Ni(dmap)* → Ni* + dmap*", "covered_by": "Al(CH3)*, 5 in the cell, or 5.3 a nm²", "abbreviations": {"dmap": "1-dimethylamino-2-propoxide, C5H12NO"}, "face": "NiAl(110)", "about": "Part of a network of reactions for the thermal atomic layer deposition of NiAl on itself. The slab was cut from the crystal at rev-vdW-DF2's lattice (a = 2.881 Å), and is 6.2 Å thick, with its lowest 50% of atoms held and Al and Ni outermost. In rev-vdW-DF2 it had the lowest surface energy of 8 endings of 5 low-index faces that aren't polar, each in its smallest cell, at chemical potentials midway between those of the film's equilibria with its two neighbouring solids. In rev-vdW-DF2's tests of this slab with Cl, CO and an adatom, a finer k-mesh than the energies' moved an energy of adsorption by up to 0.02 eV (1.2%), a wider cell (where the site was the same) by 0.01 eV (1.1%), and more held layers by 0.04 eV (2.9%), where the percentages are of those energies' mean size.", "method": "Plane-wave PAW DFT in our DFT code. rev-vdW-DF2 made the structures and vibrations, from starts that learned potentials proposed, and r²SCAN+rVV10, optB88-vdW and RPBE are single points on those structures. optB88-vdW is close kin to rev-vdW-DF2, so their agreement shows little. RPBE has no dispersion, so it binds large fragments too weakly, to the slab and to each other. A star marks what is adsorbed. Energies are electronic, with no zero-point energy unless they say so. PET-MAD ran with D3 dispersion. The slab is Al32Ni32, with its lowest 32 atoms held, in a cell of 0.94 nm² by 25 Å, with a dipole correction. Its k-mesh is 2×2 shifted for structures and 3×3 for energies, which are extrapolated from a Gaussian smearing of 0.2 eV. Each energy had a search for lower electronic states. rev-vdW-DF2's also tested for a magnet, and the other methods have spin only where it found one. In a bond or a structure the slab's atoms are marked (s) and the layer's (l), and z is from the slab's highest atom under the layer alone. Atoms count as bonded within 1.22 times the sum of their covalent radii plus 0.1 Å, and hollows of different stacking aren't told apart. Wavenumbers are with the slab held still, so by the reduced mass the stretch of a bond to one of its atoms is too low, by up to about half where that atom is much the lighter. The layer is held still too, so the stretch of a heavy atom's bond to one of its light atoms can be several times too low. The layer's copies are spectators, and whatever the equation names is added to them. Every structure has that same count, which stay whole on the slab but are arranged anew, and its energy is taken against the layer alone, as its own search arranged it, which needn't be the lowest way. What is added can squeeze the spectators into the rest of a small cell, which can cost more than on a wide face at this coverage. Only a metal atom that is added, bare or in a complex, may bond to spectators, and not if one of its ligands is their like. Any other bond to one counts as another species, and so as another step. Whether such a layer would form, or last at a process's temperature, isn't tested here. Each reactant and product is at its lowest found, in a cell of its own with the whole layer.", "the_layer_alone_in_rev-vdW-DF2": {"copies_by_their_bonds": {"Al to 2 Al and 2 Ni": 5}, "contacts_of_bonding_length_between_copies": {"Al–Al": 2}}, "search": "The learned potential PET-MAD began 64 scans, tried tops in 288 further arrangements of the spectators, and refined the lowest. A further search put DFT's top on the clean face among the spectators. DFT tried only the lowest few paths, and a lower one may exist. Moves between sites, of the spectators too, are taken to be faster than the step.", "known_errors": ["Against 15 barriers of small molecules on Ru, Rh, Ir and NiAl, derived from measurements (three are those of functionals that match molecular beams, one of them RPBE), the mean absolute error was 0.41 eV (46% of the mean size) in rev-vdW-DF2, 0.50 (55%) in r²SCAN+rVV10, 0.35 (39%) in optB88-vdW and 0.16 (18%) in RPBE. On average rev-vdW-DF2 put the 7 from the gas 0.56 eV (77%) too low, the 5 splittings on the surface 0.29 eV (31%) too low and the 3 recombinations 0.28 eV (22%) too high. In rev-vdW-DF2, 29 differences between them of over 0.2 eV (0.87 on average) were 58% off, and 86% had the right sign. So rev-vdW-DF2 missed our pass mark (0.2 eV and 25%, with differences under 50% off and 85% right in sign). RPBE met it. Trends between faces are barely tested. No measured case had a halogen, a precursor or a large ligand, or was on Mo or a silicide.", "In all 26 whole reactions that were checked against tabulated enthalpies (of metal halides, carbonyls and RuO₄), all four methods put the way from the gaseous precursor to the film too far uphill, by a mean 1.6 to 1.9 eV a molecule (47% to 57% of the mean size). Their spread doesn't show this error, and how it's shared among the steps is unknown.", "That check is of clean faces. Among spectators only two values were checked, water's binding among O on Ru and CO's barrier to burning among O on Rh (with 0.44 of a layer, against the measured 0.5), and the mean absolute error was 0.18 eV (20% of the mean size) in rev-vdW-DF2, 0.33 (37%) in r²SCAN+rVV10, 0.18 (21%) in optB88-vdW and 0.27 (30%) in RPBE. These are too few for a pass.", "A lower arrangement may exist. A fragment that is no step's reactant has seldom had such a start.", "Of 161 random states and tops on covered faces, a search twice as long from another seed found one lower by over 0.1 eV for 29 (18%), by 1.12 eV at most, and only a higher one for 25. It found one for 1 of the 2 that had none.", "In 14 random cases with no spin in the narrower cells, VASP's r²SCAN+rVV10 gave the saddles' heights over their two ends within 0.008 eV of this program's on average (1.0% of their mean size), and 0.04 eV at worst."], "outcome": "The top is a saddle that was converged on DFT's forces, with a negative curvature along its mode. DFT relaxations from its two sides gave the structures before and after it. Those could stop at 0.05 eV/Å, so either may be a shelf and no true minimum. It's the highest point of a path of several stages, not all of which DFT followed. The reactants are still whole on both sides of this saddle, so it only changes how they're bound. A further search went on from there towards the products, and its top lies 0.36 eV lower in rev-vdW-DF2.", "top_above_the_reactants_eV": {"covered": {"rev-vdW-DF2": 0.44, "r²SCAN+rVV10": 0.57, "optB88-vdW": 0.4, "RPBE": 0.29, "range": "0.28 eV, 66% of their mean size (0.17 eV without RPBE)"}, "clean": {"rev-vdW-DF2": 0.83, "r²SCAN+rVV10": 0.94, "optB88-vdW": 0.81, "RPBE": 0.94}}, "top_above_the_products_eV": {"covered": {"rev-vdW-DF2": 1.0, "r²SCAN+rVV10": 1.07, "optB88-vdW": 0.92, "RPBE": 1.43, "range": "0.51 eV, 46% of their mean size (0.15 eV without RPBE)"}, "clean": {"rev-vdW-DF2": 0.35, "r²SCAN+rVV10": 0.3, "optB88-vdW": 0.36, "RPBE": 0.19}}, "reaction_energy_eV": {"covered": {"rev-vdW-DF2": -0.56, "r²SCAN+rVV10": -0.5, "optB88-vdW": -0.52, "RPBE": -1.14, "range": "0.64 eV, 94% of their mean size (0.06 eV without RPBE)", "signs": "agree"}, "clean": {"rev-vdW-DF2": 0.48, "r²SCAN+rVV10": 0.64, "optB88-vdW": 0.46, "RPBE": 0.75}}, "rates": {"about": "By transition-state theory, at kT/h over the highest in free energy of the top and the two sides, with no tunnelling, diffusion or count of equivalent paths. Where two fragments meet, a constant is per site, and is to be multiplied by both coverages. The adsorbate's atoms vibrate harmonically on a rigid slab, with imaginary modes and those under 50 cm⁻¹ raised to that, which understates the entropy of what is loosely bound. They leave out the layer's own vibrations and the entropy of its arrangements.", "°C": [200, 300, 400], "forward": {"rev-vdW-DF2_zero_point_change_to_the_top_eV": -0.02, "rev-vdW-DF2_prefactor_over_the_top_at_300_°C_per_s": "6.6e+12", "log10_rate_constant_per_s": {"rev-vdW-DF2": [8.3, 9.1, 9.7], "r²SCAN+rVV10": [6.9, 8.0, 8.7], "optB88-vdW": [8.7, 9.4, 10.0], "RPBE": [9.8, 10.4, 10.8], "range": [2.9, 2.4, 2.1], "range_without_RPBE": [1.8, 1.4, 1.3]}}, "backward": {"rev-vdW-DF2_zero_point_change_to_the_top_eV": 0.07, "rev-vdW-DF2_prefactor_over_the_top_at_300_°C_per_s": "1.4e+11", "log10_rate_constant_per_s": {"rev-vdW-DF2": [-0.2, 1.8, 3.1], "r²SCAN+rVV10": [-0.9, 1.1, 2.6], "optB88-vdW": [0.6, 2.4, 3.7], "RPBE": [-4.8, -2.1, -0.1], "range": [5.4, 4.5, 3.8], "range_without_RPBE": [1.5, 1.3, 1.1]}}}, "in_rev-vdW-DF2": {"apart": {"Ni(dmap)*": "Ni to 2 Al and 2 Ni; O to 1 Al; Ni to a spectator's Al", "Ni*": "Ni to 2 Al and 2 Ni; Ni to a spectator's Al (×4)", "dmap*": "O to 2 Al and 1 Ni"}, "along_the_path": {"before": {"eV_against_the_top_on_the_structures_mesh": -0.26, "parting_Ni1–N12_Å": 2.1, "bonded": "Ni to 2 Al and 1 Ni; O to 1 Al; Ni to a spectator's Al (×2)"}, "top": {"eV_against_the_top_on_the_structures_mesh": 0.0, "parting_Ni1–N12_Å": 2.06, "bonded": "Ni to 1 Al and 1 Ni; O to 1 Al; Ni to a spectator's Al (×2)"}, "after": {"eV_against_the_top_on_the_structures_mesh": -0.72, "parting_Ni1–N12_Å": 2.18, "bonded": "Ni to 2 Al and 1 Ni; O to 1 Al; Ni to a spectator's Al (×3)"}}, "at_the_top": {"bonds_to_the_slab_Å": {"Ni1–Al(s)": [2.41], "Ni1–Ni(s)": [2.47], "O8–Al(s)": [1.79]}, "own_bonds_Å": {"C2–C6": 1.51, "C6–O8": 1.42, "C6–C9": 1.52, "Ni1–N12": 2.06, "C9–N12": 1.49, "N12–C13": 1.48, "N12–C17": 1.48}, "bader_charge_e": -1.56, "bader_charges_e": {"Ni1": -0.78, "C2": 0.01, "C6": 0.53, "O8": -1.33, "C9": 0.29, "N12": -0.94, "C13": 0.3, "C17": 0.28}, "work_function_eV": {"the_layer_alone": 4.17, "with_it": 3.61}, "wavenumbers_cm-1": "33 96 103 118 134 139 152 170 212 232 253 278 291 301 329 337 440 453 501 527 574 840 882 907 953 991 1000 1057 1085 1100 1123 1151 1170 1221 1265 1295 1320 1351 1362 1386 1407 1424 1426 1427 1436 1441 1448 1452 2796 2879 2886 2899 2937 3003 3009 3009 3023 3042 3077 3094", "to_the_nearest_spectators_Å": ["Ni1–Al(l) 2.42", "Ni1–Al(l) 2.44", "H3–H(l) 2.35"], "structure_Å": "Ni1 0.00 0.00 1.94; C2 4.19 0.40 3.56; H3 4.28 1.35 4.10; H4 4.92 0.39 2.74; H5 4.43 -0.42 4.26; C6 2.79 0.22 3.02; H7 2.54 1.10 2.39; O8 2.65 -0.96 2.25; C9 1.81 0.15 4.19; H10 1.74 -0.90 4.51; H11 2.18 0.75 5.05; N12 0.45 0.64 3.84; C13 -0.45 0.24 4.95; H14 -1.44 0.67 4.79; H15 -0.52 -0.85 4.99; H16 -0.05 0.62 5.91; C17 0.51 2.12 3.81; H18 1.19 2.45 3.01; H19 -0.49 2.52 3.61; H20 0.86 2.51 4.78; Al(s) -0.65 1.17 -0.07; Ni(s) 0.23 -1.17 -0.23; Al(s) 2.65 -1.20 0.48; Al(l) -2.41 -0.18 2.05; Al(l) -0.54 -2.37 1.75; H(l) 3.26 3.46 3.85"}}, "doubts": ["Some of these results are doubtful; see the notes after them."], "notes_on_the_results": {"doubts": ["In rev-vdW-DF2 1 of 5 starts of dmap* didn't stay as they were. The lowest of those bonded to a spectator, or changed or pushed off one, 0.69 eV below the given state, which may be short-lived.", "On a rigid slab the saddle has no imaginary mode, so its lowest one is left out of the rates."]}, "run_times": ["a search for a fragment's layers with the learned potential PET-MAD (119 atoms): 1,716 s on 16 vCPUs (AMD EPYC).", "anneals by molecular dynamics, and relaxations with a learned potential, and not DFT (89 atoms): 105 s on one shared H100.", "relaxations with a learned potential, and not DFT (89 atoms): 1 s on one shared H100.", "rev-vdW-DF2 relaxation of a slab in our DFT code, 5 runs (89 atoms): 100 to 509 s each on 16 vCPUs (AMD EPYC, Intel Xeon).", "rev-vdW-DF2 single point on a slab in our DFT code, with a search for lower electronic states, 3 runs (89 to 109 atoms): 42 to 190 s each on 16 vCPUs (AMD EPYC, Intel Xeon).", "a search for a fragment's poses with the learned potential PET-MAD (84 atoms): 597 s on 16 vCPUs (AMD EPYC).", "a search for a step's saddles with the learned potential PET-MAD, 4 runs (84 to 109 atoms): 1,466 to 9,231 s each on 16 vCPUs (AMD EPYC, Intel Xeon).", "a search for a fragment's poses among spectators with the learned potential PET-MAD (109 atoms): 791 s on 16 vCPUs (Intel Xeon).", "rev-vdW-DF2 search for a saddle and its ends in our DFT code, with the learned potential PET-MAD choosing the steps, 2 runs (109 atoms): 1,716 to 2,767 s each on 16 vCPUs (Intel Xeon).", "r²SCAN+rVV10 single point on a slab in our DFT code, with a search for lower electronic states, 2 runs (89 to 109 atoms): 118 to 131 s each on 16 vCPUs (AMD EPYC).", "optB88-vdW single point on a slab in our DFT code, with a search for lower electronic states, 2 runs (89 to 109 atoms): 50 to 83 s each on 16 vCPUs (AMD EPYC, Intel Xeon).", "RPBE single point on a slab in our DFT code, with a search for lower electronic states, 2 runs (89 to 109 atoms): 21 to 32 s each on 16 vCPUs (AMD EPYC, Intel Xeon).", "rev-vdW-DF2 force constants of an adsorbate by finite differences in our DFT code, 4 runs (109 atoms): 351 to 831 s each on 16 vCPUs (AMD EPYC, Intel Xeon)."]}